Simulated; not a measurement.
{"formula": "Pt3Ga2S2", "space_group": "R-3m", "property": "optical response and colour of a metal", "method": {"name": "r²SCAN", "program": "dft", "known_error": "In our tests on 21 metals, its reflectance near 633 nm missed the measured one by 4 percentage points in the median, but by 19 to 28 in copper, TiN and AuAl₂, and in an earlier test by 38 in VN."}, "notes": ["The spectrum is that of independent particles, without local fields or spin–orbit coupling. The free electrons' damping isn't calculated, but taken as 0.1 eV. The transitions between bands are smeared by 0.1 eV, and their lifetimes, which would smooth peaks and dips, are left out.", "A reflectance is a flat surface's at normal incidence, and the colour is that of its mirror reflection in daylight. They and ε are means over polarisations. The film is free-standing and has that mean ε, and the sunlight is AM1.5G. The sphere is far smaller than the wavelength, and a value for a range is a mean over photon energy. The dip is the lowest clear local minimum from 390 to 750 nm, and its place is only rough.", "The lowest plasmon is taken as the first energy at which ε₁ rises through zero with an ε₂ under 2, or under 5 if that zero is sharp. The strongest peak of energy loss can lie far higher. Over 8 eV ε₁ often grazes zero, so the plasmon can be many eV wide, and another zero could have counted. Its energy hasn't been tested against measurement."], "structure": {"cell": {"a": 5.74, "c": 12.737}, "sites": [["Pt", "9d", 0.5, 0, 0.5], ["Ga", "3a", 0, 0, 0], ["Ga", "3b", 0, 0, 0.5], ["S", "6c", 0, 0, 0.2941]], "relaxed_in": "r²SCAN", "starting_structure": "a guess, made by putting other elements into a known structure and scaling its cell"}, "values": {"unscreened_plasma_energy_of_free_electrons_eV": 2.85, "polarisation_of_plasmon_and_onset": "none, as they are those of the mean ε", "lowest_plasmon_eV": 20.2, "interband_onset_eV": null, "reflectance_percent": {"450 nm": 36, "550 nm": 47, "633 nm": 51, "650 nm": 52}, "permittivity_at_633_nm": {"ε1": -2.6, "ε2": 14}, "dip_in_reflectance": {"wavelength_nm": 420, "reflectance_percent": 35}, "interband_ε2": {"0.5 eV": 89, "0.75 eV": 36, "1 eV": 19, "1.25 eV": 17, "1.5 eV": 19, "2 eV": 13, "3 eV": 8.2, "5 eV": 9.4}, "plasmonic_quality_−ε1/ε2_at_633_nm": 0.19, "colour_CIELAB": {"L*": 74, "a*": -1, "b*": 11, "C*": 11}, "sunlight_absorbed_by_an_opaque_piece_percent": 48, "daylight_through_a_10_nm_film_percent": 37, "width_of_hyperbolic_range_eV": 0.0, "absorption_of_a_small_sphere_in_water_um2_per_um3": {"400 to 700 nm": 18, "700 to 1350 nm": 7.4}, "mean_interband_ε2_from_800_to_2500_nm": 31}, "ground_state": {"method": "r²SCAN", "program": "dft", "energy_above_hull_meV_per_atom": 284, "magnetic_order": "none"}, "notes_on_the_results": {"notes": ["The free electrons' plasma energy is 2.85 eV (2.9 across c and 2.8 along c). The mean ε₁ first rises through zero at 1.21 eV, but with an ε₂ of 18 that is too damped to count as a plasmon. The lowest zero that is sharp, or has little loss, is the plasmon at 20.20 eV.", "Up to 8 eV, the mean ε₂ of the transitions between bands has local peaks of 24 at 1.6 eV and 11 at 4.1 eV. It is already over 1 at 0.3 eV, the lowest energy that is looked at, so no onset is given. A clear window, in which it stays under 1 just above the plasmon, is looked for only where the plasmon lies under 5 eV.", "At 633 nm, by axis, ε is −7.2 + 17i across c and 6.6 + 7.3i along c. Depending on the polarisation, it reflects 61% across c and 31% along c, a contrast of 30 points.", "Between 0.5 and 5 eV, a small sphere of it in water absorbs with its most prominent peak at 1.24 eV, where its cross-section for each volume is 11 μm² per μm³ and ε is −2.9 + 5.6i for the polarisation that absorbs most. By 5 eV that cross-section has risen further, to 47. The sphere's plasmon needs ε₁ near −3.5 and a small ε₂.", "From 1.66 eV to 2.71 eV, ε₁ is negative for one polarisation and positive for another, and that is the widest of several such stretches. But to count as hyperbolic it has to be larger in size than ε₂ in both, and no such range is 0.05 eV wide. Within that stretch it comes nearest at 1.92 eV, where ε is −7.9 + 18i across c and 6.3 + 7.5i along c."]}, "run_times": {"this_property": ["r²SCAN single point with independent-particle optics (7 atoms, 8×8×8 k-mesh, 99 bands, k·p interpolation between the k-points): 59 s on 4 vCPUs (AMD EPYC)."]}}